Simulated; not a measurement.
{"formula": "Ti3Fe2Pd2As4", "space_group": "Pm", "property": "plasma frequency and Fermi velocity", "method": {"name": "r²SCAN", "program": "The DFT code and BoltzTraP2 26.3.1", "known_error": "In our tests on 28 metals, its plasma frequencies missed the measured ones by 13% in the median and were mostly too high, most of all in the magnets Fe and FeSn, at 1.7 and 2.6 times the measured."}, "notes": ["BoltzTraP2 interpolated the bands from 865 irreducible k-points. The sums over the Fermi surface are at 300 K, without spin–orbit coupling. The plasma frequency is Drude's, unscreened. All electrons are taken to have one mean free path λ, which isn't calculated. Correlations that make electrons heavier are left out.", "These are the figures of the magnetic order that is given, and can change much with that order.", "The remaining notes are on the crystal's structure and ground state.", "r²SCAN puts the magnetic metals Cr, Fe and Co too low in energy beside many of their compounds, so one that has been made can seem unstable, most of all where that element is among its competing phases.", "r²SCAN can give a metal moments that are too large, or that the real one lacks, and can choose the wrong order."], "caution": "Some of these results are doubtful; see the notes after them.", "values": {"plasma_frequency_eV": 1.13, "rms_fermi_velocity_1e5_m_per_s": 1.92, "resistivity_times_mean_free_path_1e-16_ohm_m2": 78.6, "lowest_plasma_frequency_eV": 0.92, "highest_plasma_frequency_eV": 1.26, "resistivity_times_mean_free_path_along_best_axis_1e-16_ohm_m2": 66.5, "resistivity_times_mean_free_path_along_worst_axis_1e-16_ohm_m2": 107, "spin_polarisation_of_current_percent": -37}, "structure": {"cell": {"a": 6.369, "b": 3.737, "c": 7.402, "beta": 92.01}, "sites": [["Ti", "1a", 0, 0, 0], ["Ti", "1a", 0.4979, 0, 0.1309], ["Ti", "1b", 0.5941, 0.5, 0.5016], ["Fe", "1a", 0.4334, 0, 0.7777], ["Fe", "1b", 0.6595, 0.5, 0.8635], ["Pd", "1a", 0.9074, 0, 0.3808], ["Pd", "1b", 0.2055, 0.5, 0.2536], ["As", "1a", 0.3108, 0, 0.4639], ["As", "1a", 0.8149, 0, 0.6979], ["As", "1b", 0.2683, 0.5, 0.9202], ["As", "1b", 0.7832, 0.5, 0.1761]], "relaxed_in": "r²SCAN", "starting_structure": "a calculated one from the Open Quantum Materials Database"}, "ground_state": {"method": "r²SCAN", "program": "dft", "energy_above_hull_meV_per_atom": 26, "magnetic_order": "ferromagnetic"}, "notes_on_the_results": {"notes": ["The plasma frequency is 1.26 eV at 18° from [101], 1.18 along b and 0.92 at 21° from a, with a root mean square of 1.13.", "The resistivity times λ is 66.5 × 10⁻¹⁶ Ω m² at 17° from [101], 72.3 along b and 107 at 23° from a, with a harmonic mean of 78.6.", "The mean plasma frequency is 0.63 eV for the majority spin and 0.93 eV for the minority spin, which add in squares. In these sums the two spins have 0.05 and 0.16 states per eV and atom, with root-mean-square velocities of 2.13 and 1.85 × 10⁵ m/s. With one relaxation time, the current's spin polarisation is 37%, in favour of the minority spin.", "In this method it has few carriers, whose number rests on a slight overlap of the bands, so these figures are only rough."]}, "run_times": {"this_property": ["r²SCAN single point with band energies, 6 runs (11 atoms, 504 k-points, spin-polarised): from 65 s (bands at 124 k-points) to 92 s (bands at 433 k-points) on 16 vCPUs (AMD EPYC), summing to 8.3 min.", "BoltzTraP2, band interpolation and Boltzmann transport, 3 runs (11 atoms, 10 bands): from 4 s (124 irreducible k-points) to 6 s (865 irreducible k-points) on 4 vCPUs (AMD EPYC), summing to 14 s.", "Together these used 2.2 vCPU-hours."]}}